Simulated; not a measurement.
{"material": "amorphous Hf₇₁Zr₁₅Nb₁₄ oxide", "family": "amorphous high-κ oxides", "design": {"base": "Hf", "second": "Zr", "second_percent": 15, "third": "Nb", "third_percent": 14, "fourth": null, "fourth_percent": 0, "nitrogen": 0}, "nominal_atomic_percent": {"Hf": 23.13, "Nb": 4.56, "O": 67.43, "Zr": 4.89}, "method": "One cell of this glass, which learned potentials quenched from the melt and DFT then relaxed. One cell's values scatter about the glass's. Springs kept the hot anions from pairing. So fast a quench leaves more disorder than a real glass has, and the composition may really crystallise or unmix. VASP then calculated the cells in r²SCAN+rVV10 at one k-point, without spin. A cell counts as relaxed if no force is over 0.15 eV/Å. A learned potential proposes how the ions follow a strain or a field, and directions in which it slides are pinned. That can leave one cell's modulus a fifth too high. The moduli are Voigt's averages, an upper bound. Neighbours are counted within 1.32 times the cation's usual distance to its three nearest anions, and their means are over the cations. The mean bond length averages each kind of bond's median. The formation energy is from the elements' crystals and molecules, whose runs had their own cutoff and k-meshes, with no correction. The electrons' responses are plain r²SCAN's. The spectrum is of independent electrons on a finer mesh, with the empty bands raised by HSE06's shift. Tauc's line is fitted where α is 30,000 to 200,000 per cm, and no gap is given where it ends well below the cells' lowest transitions. The index is at 633 nm, from ε∞ in a finite field, with that spectrum's dispersion.", "check_against_measurements": {"summary": "Against measurements on dense films and bulk glasses of oxides and oxynitrides, this method's mean error, and its root-mean-square error in a change, were: density 1% low and 5% (45 cases); Young's modulus 18% low and 21% (29 cases); index 1% high and 3% (34 cases); dielectric constant κ 3% low and 37% (76 cases); Tauc gap 13% low and 23% (31 cases, and 1 with no value). Over amorphous materials of all sorts, they were 1% high and 2% for 50 bond lengths, and 1% high and 13% for 53 coordination numbers. No formation energy or thermal conductivity was compared.", "properties": {"density": {"bar": "met", "least_change_taken_as_resolved": "12%"}, "Young's modulus": {"bar": "missed, with an error in a change of 21% (23% among films), against a bar of 11% and 64% for predicting no change", "least_change_taken_as_resolved": "26%"}, "refractive index": {"bar": "missed, with an error in a change of 4.1% among films, against a bar of 3.5% and 19% for predicting no change", "least_change_taken_as_resolved": "7%"}, "dielectric constant κ": {"bar": "missed, with an error in a change of 37% (45% among films), against a bar of 15% and 90% for predicting no change", "least_change_taken_as_resolved": "57%"}, "Tauc gap": {"bar": "missed, with an error in a change of 23%, against a bar of 9% and 39% for predicting no change", "least_change_taken_as_resolved": "26%"}, "mean bond length": {"bar": "missed, with an error in a change of 2.7% among films, against a bar of 2% and 22% for predicting no change", "least_change_taken_as_resolved": "4%"}, "mean coordination number": {"bar": "missed, with an error in a change of 13% (15% among films), against a bar of 10% and 69% for predicting no change", "least_change_taken_as_resolved": "17%"}}}, "atoms_in_the_cell": {"Hf": 23, "Nb": 4, "O": 66, "Zr": 5}, "density_g_per_cm3": 8.27, "youngs_modulus_gpa": 158.703, "mean_coordination": 6.312, "mean_bond_length_angstrom": 2.106, "formation_energy_ev_per_atom": -3.604, "bulk_modulus_gpa": 135.576, "shear_modulus_gpa": 60.81, "failures": [], "structure_from_the_learned_potential": {"cubic_cell_side_angstrom": 10.651, "positions_angstrom": {"Hf": [[8.324, 7.069, 7.983], [0.872, 8.491, 2.412], [8.672, 4.689, 5.201], [10.533, 0.882, 5.145], [3.907, 4.58, 2.555], [0.352, 2.622, 0.043], [2.404, 1.305, 2.57], [7.825, 0.161, 6.997], [2.818, 3.162, 5.443], [3.64, 7.223, 0.806], [0.571, 6.475, 10.021], [4.185, 2.363, 10.468], [5.741, 1.866, 4.278], [9.781, 8.386, 5.397], [2.348, 8.83, 6.824], [7.734, 0.931, 0.006], [10.334, 3.389, 7.348], [8.819, 8.117, 0.387], [4.775, 6.516, 6.348], [8.553, 2.707, 2.805], [5.518, 8.284, 9.036], [2.61, 4.488, 8.559], [4.351, 9.213, 4.062]], "Nb": [[6.484, 5.241, 0.59], [6.765, 7.183, 3.282], [6.427, 3.75, 7.913], [2.421, 10.079, 10.491]], "O": [[8.326, 4.22, 7.196], [1.724, 2.97, 7.136], [4.152, 0.569, 3.55], [10.49, 6.908, 1.305], [7.602, 9.843, 0.937], [3.591, 2.756, 1.846], [6.971, 4.687, 9.511], [2.479, 5.818, 1.788], [7.196, 5.697, 4.18], [7.387, 3.095, 4.474], [1.495, 10.389, 1.703], [1.82, 8.228, 0.46], [0.469, 9.452, 4.179], [0.947, 2.784, 2.051], [7.479, 8.217, 9.498], [6.999, 1.244, 2.695], [4.79, 4.357, 0.614], [1.772, 1.655, 4.532], [5.327, 6.778, 10.387], [6.087, 1.864, 10.342], [8.56, 0.172, 9.062], [7.52, 6.812, 1.429], [6.336, 0.43, 5.535], [9.564, 1.011, 3.315], [3.696, 0.81, 8.965], [6.348, 6.949, 7.616], [9.85, 2.855, 9.151], [9.117, 2.033, 0.904], [9.508, 4.48, 3.26], [1.916, 9.356, 8.717], [4.562, 3.615, 4.159], [3.964, 7.759, 7.738], [4.579, 3.571, 8.649], [2.273, 3.105, 9.969], [0.728, 7.589, 6.535], [8.966, 8.94, 7.282], [9.721, 9.258, 1.859], [3.119, 5.119, 6.515], [0.004, 4.948, 5.887], [6.144, 9.148, 3.08], [6.137, 9.935, 7.936], [3.093, 7.536, 5.305], [8.79, 6.672, 6.022], [2.659, 6.119, 9.781], [8.399, 8.117, 3.798], [3.752, 10.024, 6.013], [0.302, 4.666, 0.387], [0.561, 6.828, 3.749], [9.219, 6.319, 9.579], [10.291, 8.547, 9.668], [6.689, 1.904, 7.606], [0.872, 0.668, 9.959], [8.79, 10.235, 5.199], [9.836, 2.77, 5.337], [4.107, 8.996, 10.37], [7.3, 3.999, 1.645], [5.138, 6.255, 2.289], [0.705, 5.09, 8.401], [9.689, 1.142, 7.107], [5.771, 4.692, 6.502], [2.151, 4.544, 3.955], [3.489, 0.68, 0.782], [4.384, 2.123, 6.025], [5.535, 7.589, 4.852], [0.799, 10.208, 6.595], [3.226, 8.42, 2.635]], "Zr": [[4.746, 0.654, 7.314], [0.578, 5.018, 2.349], [10.544, 10.234, 8.493], [8.173, 10.115, 2.989], [1.507, 6.093, 5.361]]}}, "structure_relaxed_by_dft": {"cubic_cell_side_angstrom": 10.634, "positions_angstrom": {"Hf": [[8.307, 7.051, 7.982], [0.877, 8.475, 2.41], [8.646, 4.68, 5.192], [10.528, 0.872, 5.128], [3.891, 4.577, 2.549], [0.342, 2.622, 0.051], [2.412, 1.294, 2.562], [7.814, 0.152, 6.976], [2.816, 3.154, 5.432], [3.637, 7.209, 0.799], [0.575, 6.464, 10.008], [4.17, 2.363, 10.455], [5.731, 1.865, 4.267], [9.762, 8.361, 5.388], [2.341, 8.824, 6.81], [7.719, 0.937, 0.003], [10.309, 3.368, 7.331], [8.797, 8.1, 0.397], [4.765, 6.511, 6.34], [8.553, 2.694, 2.809], [5.511, 8.271, 9.019], [2.598, 4.475, 8.544], [4.343, 9.204, 4.064]], "Nb": [[6.481, 5.228, 0.582], [6.748, 7.171, 3.29], [6.413, 3.735, 7.903], [2.416, 10.063, 10.474]], "O": [[8.309, 4.203, 7.189], [1.723, 2.963, 7.128], [4.149, 0.566, 3.542], [10.478, 6.899, 1.314], [7.591, 9.828, 0.927], [3.61, 2.745, 1.846], [6.969, 4.71, 9.474], [2.465, 5.812, 1.775], [7.147, 5.677, 4.201], [7.373, 3.082, 4.474], [1.49, 10.37, 1.697], [1.815, 8.215, 0.456], [0.481, 9.436, 4.184], [0.959, 2.778, 2.052], [7.473, 8.206, 9.48], [6.992, 1.245, 2.676], [4.777, 4.369, 0.604], [1.779, 1.648, 4.52], [5.333, 6.781, 10.382], [6.084, 1.894, 10.28], [8.546, 0.181, 9.046], [7.507, 6.795, 1.432], [6.324, 0.41, 5.51], [9.556, 0.994, 3.305], [3.669, 0.804, 8.956], [6.336, 6.942, 7.595], [9.83, 2.849, 9.14], [9.111, 2.026, 0.906], [9.484, 4.478, 3.258], [1.911, 9.335, 8.699], [4.552, 3.619, 4.151], [3.951, 7.751, 7.726], [4.559, 3.563, 8.626], [2.269, 3.1, 9.965], [0.728, 7.578, 6.528], [8.956, 8.916, 7.275], [9.707, 9.244, 1.866], [3.114, 5.108, 6.51], [10.634, 4.931, 5.878], [6.124, 9.122, 3.071], [6.125, 9.921, 7.927], [3.092, 7.522, 5.292], [8.779, 6.657, 6.013], [2.663, 6.11, 9.758], [8.387, 8.087, 3.779], [3.755, 10.014, 6.006], [0.294, 4.661, 0.389], [0.553, 6.826, 3.758], [9.202, 6.317, 9.591], [10.277, 8.532, 9.664], [6.68, 1.893, 7.566], [0.872, 0.672, 9.945], [8.78, 10.208, 5.183], [9.813, 2.76, 5.306], [4.103, 8.987, 10.349], [7.29, 3.98, 1.641], [5.123, 6.249, 2.293], [0.694, 5.09, 8.383], [9.672, 1.145, 7.087], [5.753, 4.683, 6.497], [2.152, 4.54, 3.95], [3.501, 0.673, 0.786], [4.39, 2.124, 6.008], [5.539, 7.599, 4.864], [0.803, 10.201, 6.586], [3.215, 8.41, 2.632]], "Zr": [[4.741, 0.664, 7.312], [0.571, 5.027, 2.351], [10.521, 10.217, 8.482], [8.16, 10.094, 2.986], [1.504, 6.077, 5.365]]}}, "run_times": ["melt and quench on the learned potential PET-MAD-S 1.6 (with VASP's single points, to correct its pressure), 6 runs (98 to 102 atoms): 8,317 to 11,245 s each on 4 vCPUs (AMD EPYC).", "r²SCAN+rVV10 relaxation in VASP, 6 runs (98 to 102 atoms): 352 to 1,061 s each on 16 vCPUs (AMD EPYC, Intel Xeon).", "r²SCAN response to a field in VASP, 4 runs (98 to 102 atoms): 1,779 to 2,321 s each on 16 vCPUs (AMD EPYC, Intel Xeon).", "r²SCAN+rVV10 force constants in VASP, 4 runs (98 to 102 atoms): 616 to 1,087 s each on 16 vCPUs (AMD EPYC, Intel Xeon).", "r²SCAN+rVV10 elastic constants in VASP, 6 runs (98 to 102 atoms): 953 to 2,432 s each on 16 vCPUs (AMD EPYC, Intel Xeon).", "HSE06 levels in VASP, 4 runs (98 to 102 atoms): 232 to 462 s each on 16 vCPUs (AMD EPYC, Intel Xeon).", "r²SCAN optical spectrum in VASP, 4 runs (98 to 102 atoms): 616 to 995 s each on 16 vCPUs (Intel Xeon)."]}